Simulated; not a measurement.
{"formula": "GaP", "space_group": "F-43m", "property": "a dopant's or impurity's charge states, levels and formation energy", "of": {"defect": "Gd on Ga's site"}, "series": ["Guests on Ga's site in GaP (F-43m)", "Gd on Ga's site in different crystals"], "results": {"r²SCAN": {"method": {"name": "r²SCAN supercell at one k-point, searched from several starting structures in PBEsol, corrected for its size, and set against HSE06's band edges, with the 4f electrons of Gd held in the core, as many as Gd³⁺ has", "program": "VASP 6.6.1 for the supercells and the alignment of the band edges, and our DFT code for the host's permittivities, gap in HSE06 and competing phases, with our own scripts for the search, the relaxations and the size correction", "known_error": "As it's run here, against 16 measured levels of s and p elements on a site (12 in Si or Ge), this method was 0.09 eV off on average, or 7% of the gap (34% at worst), where guessing mid-gap is 31% off. That passed our mark. It gave no value for 2 more. The tests of the method as it's run here weren't blind: the calculation, and our rules for which values count, were refined after results on those cases had been seen, though nothing was fitted to them. Any level at which the 4f shell of Gd gains or loses an electron is missing, and so is any charge that needs one. Formation energies were checked only for 8 interstitial 3d metals in Si, and were 0.43 eV (16%) from measured ones on average, and mostly too low.", "formation_energies": "They are VASP's, and aren't shifted to our DFT code's, since no repeat in that code gave one. Only one of the host's elements is set by our DFT code's formation energy of the host. VASP's PAW files here are lighter, and on 247 binary compounds such files' formation energies differed from our DFT code's by 2% on average, but by up to 0.6 eV an ion in oxides."}, "values": {"stable_charges": null, "transition_levels": null, "formation_energy_with_fermi_level_at_valence_band_top_eV": null, "formation_energy_with_fermi_level_in_mid_gap_eV": null}}, "HSE06": {"method": {"name": "HSE06 supercell at one k-point, with the atoms relaxed from where r²SCAN left them after a search in PBEsol, and corrected for its size, with the 4f electrons of Gd held in the core, as many as Gd³⁺ has", "program": "Our DFT code, after the semilocal runs in VASP 6.6.1, with our own scripts for the search, the relaxations and the size correction", "known_error": "As it's run here, against 18 measured levels of s and p elements on a site (13 in Si or Ge), this method was 0.08 eV off on average, or 9% of the gap (36% at worst), and mostly too high, where guessing mid-gap is 32% off. That passed our mark. The tests of the method as it's run here weren't blind: the calculation, and our rules for which values count, were refined after results on those cases had been seen, though nothing was fitted to them. Any level at which the 4f shell of Gd gains or loses an electron is missing, and so is any charge that needs one."}, "values": {"stable_charges": null, "transition_levels": null}}, "DD-RSH-CAM": {"method": {"name": "DD-RSH-CAM supercell at one k-point, with the atoms relaxed from where r²SCAN left them after a search in PBEsol, and corrected for its size, with the 4f electrons of Gd held in the core, as many as Gd³⁺ has", "program": "Our DFT code, after the semilocal runs in VASP 6.6.1, with our own scripts for the search, the relaxations and the size correction", "known_error": "As it's run here, against 16 measured levels of s and p elements on a site (13 in Si or Ge), this method was 0.10 eV off on average, or 10% of the gap (42% at worst), and mostly too high, where guessing mid-gap is 31% off. That passed our mark. It gave no value for 2 more. The tests of the method as it's run here weren't blind: the calculation, and our rules for which values count, were refined after results on those cases had been seen, though nothing was fitted to them. Any level at which the 4f shell of Gd gains or loses an electron is missing, and so is any charge that needs one."}, "values": {"stable_charges": null, "transition_levels": null}}}, "agreement": "No functional gave this defect settled charges or levels, so there are none to compare.", "explaining_quantities": {"about": "These are for the first supercell, and the charges that came out stable, except those whose energy is only an estimate. Each functional relaxes from the last one's structure, and stops once it's predicted to gain under 8 meV more (16 in r²SCAN, after its first step), so distances may be a few hundredths of an Å off its own minimum, or still the last one's. One k-point can split bonds that should be equal, by as much as 6% for a soft centre in a narrow gap, and so a splitting of that size doesn't show a real distortion. A guest's move off its site may be false too. Orbitals are Kohn–Sham ones at the supercell's one k-point, which misses the band edges, and count from that functional's own valence-band top with no correction for the cell's charge, so they aren't transition levels. The nearest atoms needn't all be bonded.", "host_band_edges_on_r²SCAN's_structure_with_the_mean_potentials_aligned": {"r²SCAN": {"valence_band_top_eV": 0.0, "conduction_band_bottom_eV": 1.85}, "HSE06": {"valence_band_top_eV": -0.25, "conduction_band_bottom_eV": 2.01}}, "r²SCAN": {"moments_and_shares": "within VASP's atomic spheres", "nearest_atoms_of_the_replaced_atom_Å": {"P": [2.36, 2.36, 2.36, 2.36]}, "by_charge": {"0": {"is_settled": false, "nearest_atoms_Å": {"P": [2.62, 2.61, 2.64, 2.7]}, "guest_off_its_site_Å": 0.33, "largest_move_of_a_host_atom_Å": 0.41, "the_cell's_moment_μB": 0, "highest_filled_orbital": {"eV": -0.06, "percent_on_the_guest": 16}, "lowest_empty_orbital": {"eV": 2.22, "percent_on_the_guest": 10}}}}, "HSE06": {"moments_and_shares": "Hirshfeld's and Voronoi's, in our DFT code", "nearest_atoms_of_the_replaced_atom_Å": {"P": [2.36, 2.36, 2.36, 2.36]}, "by_charge": {"+1": {"is_settled": false, "nearest_atoms_Å": {"P": [2.64, 2.64, 2.69, 2.75]}, "guest_off_its_site_Å": 0.67, "largest_move_of_a_host_atom_Å": 0.58, "the_cell's_moment_μB": 1, "moment_on_the_guest_μB": 0.11, "highest_filled_orbital": {"eV": -0.13, "percent_on_the_guest": 5}, "lowest_empty_orbital": {"eV": 0.6, "percent_on_the_guest": 10}}, "0": {"is_settled": false, "nearest_atoms_Å": {"P": [2.6, 2.6, 2.63, 2.67]}, "guest_off_its_site_Å": 0.29, "largest_move_of_a_host_atom_Å": 0.38, "the_cell's_moment_μB": 0, "highest_filled_orbital": {"eV": -0.16, "percent_on_the_guest": 6}, "lowest_empty_orbital": {"eV": 2.64, "percent_on_the_guest": 4}}}}, "DD-RSH-CAM": {"moments_and_shares": "Hirshfeld's and Voronoi's, in our DFT code", "nearest_atoms_of_the_replaced_atom_Å": {"P": [2.36, 2.36, 2.36, 2.36]}, "by_charge": {"+2": {"is_settled": false, "nearest_atoms_Å": {"P": [2.7, 2.71, 2.79, 2.79]}, "guest_off_its_site_Å": 1.0, "largest_move_of_a_host_atom_Å": 0.75, "the_cell's_moment_μB": 0, "highest_filled_orbital": {"eV": -0.29, "percent_on_the_guest": 1}, "lowest_empty_orbital": {"eV": 1.04, "percent_on_the_guest": 8}}, "+1": {"is_settled": false, "nearest_atoms_Å": {"P": [2.64, 2.64, 2.68, 2.74]}, "guest_off_its_site_Å": 0.69, "largest_move_of_a_host_atom_Å": 0.59, "the_cell's_moment_μB": 1, "moment_on_the_guest_μB": 0.12, "highest_filled_orbital": {"eV": -0.1, "percent_on_the_guest": 5}, "lowest_empty_orbital": {"eV": 0.79, "percent_on_the_guest": 11}}, "0": {"is_settled": false, "nearest_atoms_Å": {"P": [2.6, 2.6, 2.63, 2.67]}, "guest_off_its_site_Å": 0.31, "largest_move_of_a_host_atom_Å": 0.39, "the_cell's_moment_μB": 0, "highest_filled_orbital": {"eV": -0.12, "percent_on_the_guest": 7}, "lowest_empty_orbital": {"eV": 2.71, "percent_on_the_guest": 4}}}}}, "structure": {"host": {"relaxed_in": "r²SCAN", "relaxed_by": "our DFT code", "cell": {"a": 5.452}, "sites": [["Ga", "4a", 0, 0, 0], ["P", "4c", 0.25, 0.25, 0.25]], "starting_structure": "a measured one from the Crystallography Open Database"}, "defect_in_r²SCAN": {"supercell_vectors_Å": [[-8.178, 0.0, 8.178], [0.0, 8.178, 8.178], [-8.178, 8.178, 0.0]], "the_16_nearest_atoms_from_the_guest_by_charge_Å": {"0, not settled": [["P", 1.5, -1.29, -1.71], ["P", -1.71, -1.29, 1.49], ["P", 1.37, 1.79, 1.37], ["P", -1.49, 1.71, -1.48], ["Ga", 2.7, -2.49, -0.11], ["Ga", -0.12, -2.49, 2.7], ["Ga", 2.66, 0.32, 2.66], ["Ga", -0.1, -2.49, -2.9], ["Ga", -2.9, -2.49, -0.1], ["Ga", 2.67, 0.32, -2.87], ["Ga", -2.88, 0.32, 2.67], ["Ga", -2.81, 0.3, -2.81], ["Ga", -0.1, 3.04, 2.64], ["Ga", 2.64, 3.04, -0.11], ["Ga", -0.1, 3.01, -2.81], ["Ga", -2.81, 3.01, -0.09]]}}}, "notes": {"on all the methods": ["Charges from +2 to −4 were calculated, in a supercell of 54 atoms whose images lie 11.6 Å apart. There, at one mean-value k-point, away from Γ, VASP relaxed 27 defect structures with PBEsol, and then, with r²SCAN, the best at each charge that the defect held. A relaxation stops, often at its first step in the second functional, once it is predicted to gain under 4 meV more in the first or 8 meV in the second (16 after its first step), and that gain is counted. One that runs out of steps may have up to 50 meV left. The size correction (after Kumagai and Oba) uses a static permittivity of 11.4.", "An electron that might trap itself beside it wasn't sought.", "Only the nearest neighbours are listed, so longer bonds may be left out.", "Every value leaves out spin–orbit coupling, which in r²SCAN narrows the host's gap by 0.03 eV (1%).", "The host was relaxed with its symmetry kept. On a coarser k-mesh that both codes took, VASP's gap with the supercell's PAW files differs from our DFT code's in HSE06 by +0.000 eV (+0.0%), and in DD-RSH-CAM by +0.011 eV (+0.5%).", "DD-RSH-CAM's share of exact exchange comes from the electronic permittivity in r²SCAN, and wasn't made self-consistent. Fitted to the screening in the random-phase approximation on r²SCAN's bands, its inverse range is 1.25 Å⁻¹.", "The search can miss a lower structure. In the quickest 59 settled defects of a random sample, twelve further random starting structures at each charge that they held lowered the least energy at some Fermi level by over 0.1 eV in 8, in r²SCAN's first supercell, and by up to 1.3 eV (26% of that gap). This record's search had no such random structures.", "To scale any error here, 0.1 eV is 4.4% of this crystal's gap in HSE06. The tests and other runs of ours that the methods' notes cite mostly used earlier builds of the programs."], "on r²SCAN": ["The band edges are HSE06's, by our DFT code, 2.3 eV apart, with the top placed by VASP. Aligned by the mean electrostatic potential, HSE06's valence-band top lies 0.25 eV below r²SCAN's, and its conduction-band bottom 0.16 eV above r²SCAN's, whose gap is 1.85 eV with the supercell's settings. Unless it is said below, a deep level stays put while those edges move, so its depth changes by that edge's shift.", "The defect's levels aren't settled, since the search for a trapped hole found, as its lowest, one that has at most a quarter of its orbital on any one atom, and whose depth this method can't give.", "What follows is what came out all the same, and none of it is settled. The states that are counted give no level in the gap.", "At a charge of 0, it has 4 P at 2.61 to 2.70 Å, where Ga had 4 P at 2.36 Å, and lies 0.3 Å off the site.", "At a charge of +2 it can rearrange, but the best such structure that was found misses being stable by 0.40 eV where it comes nearest: it has 4 P at 2.67 to 2.79 Å, where Ga had 4 P at 2.36 Å, and lies 0.9 Å off the site.", "Formation energy, not settled: 2.66 eV with the Fermi level in mid-gap (2.66 eV at the valence-band top and 2.66 eV at the conduction-band bottom), under the conditions of growth that favour the defect most, with chemical potentials, counted from the elements at 0 K, of −3.63 eV for Gd and −0.99 eV for Ga, in equilibrium with solid GdP from the Materials Project.", "The 4f electrons of Gd are held in the core, so any band edge, level or trapping that they would bring is left out.", "These further numbers aren't settled. At a charge of +1 the search for a trapped hole found one that is bound by 0.13 eV, but only 25% of it lies on its leading atom. The distortion that traps the hole costs 0.32 eV, so that its light would peak at 1.82 eV.", "The chemical potentials rest on energies at 0 K in r²SCAN, by our DFT code, of the elements, the host and any competing phases, each relaxed within its symmetry and searched for lower magnetic states in small cells. Those phases were picked from lists of known and predicted crystals by earlier calculations and learned potentials' estimates, so one may have been missed. Unmeasured cells that seem to be only the host with a little of the guest weren't counted.", "The formation energy depends only on the difference between the two chemical potentials, and other pairs may give the same.", "In our DFT code's runs too the 4f electrons of Gd were held in the core, which can put a potential that is counted from the metal some tenths of an eV off."], "on HSE06": ["The defect's levels aren't settled, since the search for a trapped hole found, as its lowest, one that has at most a quarter of its orbital on any one atom, and whose depth this method can't give. What follows is what came out all the same, and none of it is settled.", "Our DFT code then relaxed the perfect cell and seven of the defect's structures in HSE06, on the same lattice. The perfect cell's atoms hardly moved. The valence-band top is the perfect cell's highest level, moved by HSE06's step from its k-point to the true top, and the gap of 2.3 eV is HSE06's by our DFT code.", "At each structure's end our DFT code searched for a lower electronic state, with the net spin free. The atoms were held in that search, so it can miss a state that is lower only once they have moved. For the states that count it found none more than 0.03 eV lower.", "As the Fermi level rises through the gap, the defect's charge goes from +1 to 0. (+1/0) lies 0.04 eV above the valence-band top and 2.22 eV below the conduction-band bottom.", "Counting from the valence-band top, the study from r²SCAN's energies, in the same gap, has no level in the gap.", "At a charge of 0, it has 4 P at 2.60 to 2.67 Å, where Ga had 4 P at 2.36 Å, and lies 0.3 Å off the site. At a charge of +1, with one unpaired electron and 66% of the atoms' spin on three P and one Gd, it has 4 P at 2.64 to 2.75 Å, where Ga had 4 P at 2.36 Å, and lies 0.7 Å off the site.", "The defect's own relaxation in HSE06 gained 0.02 eV at +2, 0.02 eV at +1, 0.01 eV at 0, 0.01 eV at −1, 0.01 eV at −2, 0.01 eV at −3 and 0.01 eV at −4. At a charge of +1 a carrier has a wide orbital, which in so small a cell gains up to 0.12 eV too much by exchange with itself, so it may be bound that much less.", "The 4f electrons of Gd are held in the core, so any band edge, level or trapping that they would bring is left out."], "on DD-RSH-CAM": ["The defect's levels aren't settled, since the search for a trapped hole found, as its lowest, one that has at most a quarter of its orbital on any one atom, and whose depth this method can't give. What follows is what came out all the same, and none of it is settled.", "Our DFT code then relaxed the perfect cell and seven of the defect's structures in DD-RSH-CAM, on the same lattice. The perfect cell's atoms hardly moved. The valence-band top is the perfect cell's highest level, moved by DD-RSH-CAM's step from its k-point to the true top, and the gap of 2.3 eV is DD-RSH-CAM's by our DFT code. DD-RSH-CAM's share of exact exchange falls from 100% at short range to 11% at long range, which is the inverse of the crystal's electronic permittivity, and is half way between at 0.4 Å.", "At each structure's end our DFT code searched for a lower electronic state, with the net spin free. The atoms were held in that search, so it can miss a state that is lower only once they have moved. For the states that count it found none more than 0.03 eV lower.", "As the Fermi level rises through the gap, the defect's charge goes from +2 to +1, then 0. (+2/+1) lies 0.09 eV above the valence-band top and 2.22 eV below the conduction-band bottom. (+1/0) lies 0.19 eV above the valence-band top and 2.12 eV below the conduction-band bottom.", "Counting from the valence-band top, the study from r²SCAN's energies, in HSE06's gap of 2.3 eV, has no level in the gap.", "At a charge of 0, it has 4 P at 2.60 to 2.67 Å, where Ga had 4 P at 2.36 Å, and lies 0.3 Å off the site. At a charge of +1, with one unpaired electron and 67% of the atoms' spin on three P and one Gd, it has 4 P at 2.64 to 2.74 Å, where Ga had 4 P at 2.36 Å, and lies 0.7 Å off the site. At a charge of +2, it has 4 P at 2.70 to 2.79 Å, where Ga had 4 P at 2.36 Å, and lies 1.0 Å off the site, and 2 P atoms have moved 0.7 to 0.8 Å away from the defect's site.", "At a charge of −2 it can rearrange, but the best such structure that was found misses being stable by 0.76 eV where it comes nearest: it has 4 P at 2.62 to 2.74 Å, where Ga had 4 P at 2.36 Å, and lies 0.8 Å off the site, and one P atom has moved 1.1 Å away from the defect's site.", "The defect's own relaxation in DD-RSH-CAM gained 0.05 eV at +2, 0.03 eV at +1, 0.01 eV at 0, 0.01 eV at −1, 0.02 eV at −2, 0.02 eV at −3 and 0.02 eV at −4. At a charge of +1 a carrier has a wide orbital, which in so small a cell gains up to 0.19 eV too much by exchange with itself, so it may be bound that much less.", "At a charge of +1 the defect can capture an electron from the conduction-band bottom, which frees 2.12 eV. Its luminescence isn't settled, since its levels aren't, so these numbers are only for information. The atoms then move, by 5.9 amu^½ Å in mass-weighted distance, and give 0.33 eV to phonons, so the emission peaks at 1.79 eV. Of that relaxation, 0.03 eV is the correction for the cell's size, mostly for the ions' polarisation beyond it. The motion and its forces are only those within the cell. By the forces that set off that motion, the phonons' mean energy is 25 meV, and so the Huang–Rhys factor is 13. That makes the band 0.21 eV wide at half its height in the cold, and 0.32 eV at 300 K. The two states' parabolas cross 2.5 eV up, which is the classical barrier to capture without light. Any error in DD-RSH-CAM's gap passes into these energies.", "The 4f electrons of Gd are held in the core, so any band edge, level or trapping that they would bring is left out. That near the valence-band top, and at so high a charge, (+2/+1) may not lie in the gap at all, given the error of the correction for the cell's size.", "This Gd has no valence electron left to give once the defect's charge is 0, so at +2 the further holes are on the host's atoms."]}, "run_times": ["HSE06 single point, with a search for lower states, in our DFT code (54 atoms): 304 s on 8 vCPUs (AMD EPYC).", "HSE06 relaxation, with a search for lower states, in our DFT code, 8 runs (54 atoms): 193 to 747 s each on 8 vCPUs (AMD EPYC, Intel Xeon).", "HSE06 band edges of the host in our DFT code (2 atoms): 10 s on 16 vCPUs (AMD EPYC).", "DD-RSH-CAM single point, with a search for lower states, in our DFT code, 2 runs (54 atoms): 238 to 295 s each on 8 vCPUs (AMD EPYC, Intel Xeon).", "DD-RSH-CAM relaxation, with a search for lower states, in our DFT code, 8 runs (54 atoms): 270 to 781 s each on 8 vCPUs (AMD EPYC, Intel Xeon).", "DD-RSH-CAM band edges of the host in our DFT code (2 atoms): 16 s on 16 vCPUs (AMD EPYC)."]}